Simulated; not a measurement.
{"formula": "Hf4C3N", "space_group": "R-3m", "property": "surface energy and work function", "of": {"face": "(0 1 -1 8)", "termination": "Hf4C3N, with Hf4C3N at 2.31 Å beneath it as cut"}, "method": {"name": "r²SCAN on a slab", "program": "dft", "known_error": "In our r²SCAN tests, work functions were 0.2 eV too low on average and up to 0.7 (37 faces of 16 crystals), and five elements' mean surface energies within 21% of measurement; compounds' are untested."}, "notes": ["The surface stress is rough: in our test on one face of a metal, it went from 0.8 to 1.9 N/m with the mesh and the thickness.", "The cut breaks 37.5 Hf–Hf (3.24 to 3.32 Å), 14.1 Hf–C (2.26 to 2.35 Å) and 4.7 Hf–N (2.33 Å) bonds per nm², for the two new faces together.", "The slab is bare and stoichiometric. A learned potential (PET-OMat) chose its cut and starting positions, from which r²SCAN relaxed it. A reconstruction may have been missed, and no other thickness was tried.", "The values leave out spin–orbit coupling."], "structure": {"cell": {"a": 3.266, "c": 31.946}, "sites": [["Hf", "6c", 0, 0, 0.1238], ["Hf", "6c", 0, 0, 0.3745], ["C", "3a", 0, 0, 0], ["C", "6c", 0, 0, 0.2482], ["N", "3b", 0, 0, 0.5]], "relaxed_in": "r²SCAN", "starting_structure": "a calculated one from the Materials Project", "slab": {"atoms": 40, "thickness_A": 11.5, "surface_cell": {"a": 3.27, "b": 13.05, "gamma": 90.0}}}, "values": {"surface_energy_J_per_m2": 1.81, "work_function_eV": 3.24, "tensile_surface_stress_averaged_over_directions_N_per_m": 3.0, "outer_atoms_move_out_from_slab_middle_A": {"C": 0.0, "Hf": {"least": -0.18, "greatest": -0.06}, "N": -0.07}}, "ground_state": {"method": "r²SCAN", "program": "dft", "energy_above_hull_meV_per_atom": 8, "magnetic_order": "none"}, "run_times": {"this_property": ["The learned potential PET-OMat, first guess at the structure, which DFT may not use (8 atoms): 20 s on 4 vCPUs (Intel Xeon).", "The learned potential PET-OMat, screening and relaxations of candidate slabs, 3 runs (at most 112 atoms): from 27 s (1 face) to 3.2 min (14 faces) on 16 vCPUs (AMD EPYC), summing to 4.7 min.", "r²SCAN relaxation in a fixed cell (40 atoms, 36 k-points, cell with vacuum, 6 steps): 39 s on 16 vCPUs (AMD EPYC).", "r²SCAN single point, 2 runs: 39 s (40 atoms, 85 k-points, cell with vacuum) and 76 s (8 atoms, 2,465 k-points) on 16 vCPUs.", "r²SCAN relaxation in a fixed cell, 4 runs (cell with vacuum): from 23 s (16 atoms, 84 k-points, 5 steps) to 9.9 min (64 atoms, 24 k-points, 6 steps) on 16 vCPUs, summing to 14 min.", "r²SCAN single point, 6 runs: from 35 s (16 atoms, 170 k-points, cell with vacuum) to 9.1 min (64 atoms, 45 k-points, cell with vacuum) on 16 vCPUs (Intel Xeon), summing to 17 min.", "r²SCAN single point (8 atoms, 1,955 k-points): 2.7 min on 4 vCPUs (Intel Xeon).", "Together these used 11 vCPU-hours.", "These runs were for 5 cuts of its faces together."]}}